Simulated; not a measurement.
{"formula": "Hf3VC2As2", "space_group": "P3m1", "property": "plasma frequency and Fermi velocity", "method": {"name": "r²SCAN", "program": "The DFT code and BoltzTraP2 26.3.1", "known_error": "In our tests on 28 metals, its plasma frequencies missed the measured ones by 13% in the median and were mostly too high, most of all in the magnets Fe and FeSn, at 1.7 and 2.6 times the measured."}, "notes": ["BoltzTraP2 interpolated the bands from 1742 irreducible k-points. The sums over the Fermi surface are at 300 K, without spin–orbit coupling, averaged over magnetic domains. The plasma frequency is Drude's, unscreened. All electrons are taken to have one mean free path λ, which isn't calculated. Correlations that make electrons heavier are left out.", "These are the figures of the magnetic order that is given, and can change much with that order.", "The remaining notes are on the crystal's structure and ground state.", "A non-collinear magnetic order, of which none was calculated, may be lower.", "r²SCAN can give a metal moments that are too large, or that the real one lacks, and can choose the wrong order."], "caution": "The crystal's structure or ground state is in some doubt; see the notes after the results.", "values": {"plasma_frequency_eV": 2.48, "rms_fermi_velocity_1e5_m_per_s": 3.04, "resistivity_times_mean_free_path_1e-16_ohm_m2": 26.8, "lowest_plasma_frequency_eV": 1.6, "highest_plasma_frequency_eV": 2.82, "resistivity_times_mean_free_path_along_best_axis_1e-16_ohm_m2": 21.5, "resistivity_times_mean_free_path_along_worst_axis_1e-16_ohm_m2": 53.0}, "structure": {"cell": {"a": 3.375, "c": 12.049}, "sites": [["Hf", "1a", 0, 0, 0], ["Hf", "1a", 0, 0, 0.3133], ["Hf", "1b", "1/3", "2/3", 0.5204], ["V", "1b", "1/3", "2/3", 0.8154], ["C", "1c", "2/3", "1/3", 0.4166], ["C", "1c", "2/3", "1/3", 0.9025], ["As", "1a", 0, 0, 0.6793], ["As", "1b", "1/3", "2/3", 0.1577]], "relaxed_in": "r²SCAN", "starting_structure": "a calculated one from the Open Quantum Materials Database"}, "ground_state": {"method": "r²SCAN", "program": "dft", "energy_above_hull_meV_per_atom": 55, "magnetic_order": "antiferromagnetic"}, "notes_on_the_results": {"notes": ["The plasma frequency is 2.82 eV in the ab plane and 1.60 along c, with a root mean square of 2.48. On their own k-mesh, these sums have 0.38 states per eV and atom at the Fermi level.", "The resistivity times λ is 21.5 × 10⁻¹⁶ Ω m² in the ab plane and 53.0 along c, with a harmonic mean of 26.8.", "The remaining notes are on the crystal's structure and ground state.", "In its magnetic order, a distortion strains the crystal by up to 0.2% and shifts atoms by up to 0.01 Å, which is averaged out in the structure that is given."]}, "run_times": {"this_property": ["r²SCAN single point with band energies, 9 runs (16 atoms, 360 k-points, spin-polarised): from 87 s (bands at 90 k-points) to 3.7 min (bands at 581 k-points) on 16 vCPUs (AMD EPYC), summing to 25 min.", "BoltzTraP2, band interpolation and Boltzmann transport, 4 runs (16 atoms, 14 bands): from 5 s (90 irreducible k-points) to 21 s (1,742 irreducible k-points) on 4 vCPUs (AMD EPYC), summing to 38 s.", "Together these used 6.8 vCPU-hours."]}}